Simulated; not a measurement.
{"material": "amorphous SiO₂/largely crystalline HfO₂ with an oxide layer of 50% Al and 50% Dy, at 3.6×10¹⁴ cations/cm²", "family": "thinner and thicker dipole layers between amorphous silica and largely crystalline hafnia", "design": {"dopant": "Al", "codopant": "Dy", "share": 50, "cations": 4}, "added_cations_1e14_per_cm2": {"Al": 1.81, "Dy": 1.81}, "method": "Learned potentials made this structure. NEP89 quenched the two films, and PET-MAD relaxed them, and then, with every mass set to 25 u, melted the middle of the stack at 5000 K, held it at 3200 K for 4.5 ps, cooled it to 1400 K in 9 ps and then to 100 K, and relaxed it. r²SCAN in our DFT code at 500 eV (PAW, Γ point, dipole correction) then relaxed it for up to 12 steps, towards 0.12 eV/Å. Atoms tagged 0 stayed where the potentials put them, and those tagged 2 moved as one body. The undoped stacks' and crystalline oxides' values were calculated beforehand in our DFT code, with the same PAW files. A threshold shift is the vacuum step of a blank, which is the same stack with a layer of HfO₂, less this stack's. The learned potential is poor for open 4f shells, so it melted Y in place of Dy, and only the DFT relaxation tells the two apart. There Dy is trivalent, with its 4f electrons held in the core, so their levels are left out of the gap. The blank's layer has as many cations as this one. What HSE06 adds to the blank is taken from a blank with eight. No cell was tested for whether bonds still join the silica to the hafnia.", "check_against_measurements": "At this dose the method failed its check. With La, Al and Y, mean shifts from the blank were 0.165 V off, where predicting no shift gives 0.166, though the three came out in the measured order. From the stack with no layer, which wasn't the check's zero, they were 0.05 V off. The measured values were interpolated or scaled from other doses, and the other elements and quantities are unchecked at this one. Measured with Al alone, in other stacks: +40 mV for each 10¹⁴/cm² (Suarez-Segovia et al., IEEE Electron Device Letters), and +0.12 V for 0.56 nm of its oxide (Zheng et al., IEEE Transactions on Electron Devices, 2022). Measured with Dy alone, in other stacks: about −0.25 V from a 1 nm cap, of which an unknown share reached the interface (Van Elshocht et al., Journal of Vacuum Science and Technology B 27, 209, 2009).", "limits": "There is no silicon channel, gate metal or fixed charge, and the layer was put at the interface by hand. The potentials have no explicit long-range electrostatics. PET-MAD's energies favour large dipoles more than r²SCAN's do, so it probably exaggerates differences between layers. The slab's free faces can set its gap. The melt's height is fixed by an assumed volume for each oxide, which the added thickness mostly repeats.", "note": "This is one small glass. Its step scatters from glass to glass by 0.6 to 1.2 V, depending on the layer, so only the mean of many is a prediction. A state's shares are as our DFT code divides it among the atoms, and another division would give other shares.", "caution": "Some of these results are doubtful; see the notes after them.", "zero_of_the_shifts": "The blank only adds HfO₂ to HfO₂, which should shift nothing, yet its vacuum step lies 0.21 ± 0.05 V from that of the stack with no layer, for an unknown cause. So the zero of these shifts is unsure by about that much, and those from the blank were mostly more negative than the measured ones. This layer's mean shift is negative from the blank and positive from the stack with no layer, so the calculation doesn't show which way it moves a threshold.", "threshold_shift_of_all_cells_V": {"mean": -0.112, "standard_error": 0.088, "cells": 124, "mean_from_the_stack_with_no_layer": 0.103}, "r2SCAN": {"vacuum_step_hafnia_less_silica_eV": -1.936, "slab_gap_eV": 4.013, "highest_filled_state_shares": {"O": 0.97, "Si": 0.03, "Hf": 0.0, "Al": 0.0, "Dy": 0.0}, "lowest_empty_state_shares": {"O": 0.39, "Si": 0.0, "Hf": 0.61, "Al": 0.0, "Dy": 0.0}, "threshold_shift_V": 0.204, "largest_force_left_eV_per_angstrom": 0.11, "dopants": {"Al": {"effective_coordination_number": 3.95, "oxygen_bond_angstrom": 1.79, "share_of_its_oxygens_on_Si": 0.5, "share_of_its_oxygens_on_Hf": 0.5}, "Dy": {"effective_coordination_number": 5.63, "oxygen_bond_angstrom": 2.274, "share_of_its_oxygens_on_Si": 0.78, "share_of_its_oxygens_on_Hf": 0.33}}, "Si_O_Si_bridges": 42, "oxygens_on_one_Si": 12, "O_O_bonds": 0}, "structure_from_the_learned_potentials": {"cell_angstrom": [10.5, 10.5, 28.0], "elements": "O O O O Si O O Si Si Si O O Si O O O O Si Si O O O O O Si Si O Si O O O O O Si Si Si O Si Si Si Si O O O O O O Si O O O O O O O O O O Si Si Si O O Si O O Si O O O Si O O O O O Hf O O Hf O O O O Hf O O O O O O O Hf O Hf O Hf O O Hf O O Hf Hf Hf Hf O Hf Hf O O Hf O O Hf O O O O O O Hf Hf O Hf O O O O O Hf Hf Hf O O Hf O Hf O O Hf O O O O O Al O O Dy Dy O O Al", "tags": "1011010000011000100100010110010101111111100011011001010111101110100100012111122221221221111122111222111211122112121221212111211212122222122112221111111111", "positions_angstrom": [[1.753, 8.285, 9.955], [8.428, 9.501, 7.55], [1.236, 2.477, 9.746], [9.362, 7.335, 14.672], [6.46, 1.243, 6.073], [5.902, 6.922, 11.675], [7.334, 5.438, 5.79], [0.918, 10.482, 6.587], [5.293, 10.36, 8.318], [8.407, 6.592, 6.248], [3.147, 2.494, 6.156], [0.812, 6.362, 16.556], [7.063, 8.019, 11.417], [2.041, 4.934, 6.126], [6.105, 4.55, 8.04], [6.341, 0.931, 7.666], [5.251, 10.492, 9.928], [0.314, 2.493, 8.4], [7.405, 8.448, 8.245], [0.536, 9.712, 15.982], [0.814, 1.424, 7.31], [8.409, 8.034, 5.418], [5.873, 8.886, 7.856], [4.591, 5.408, 10.086], [0.693, 5.272, 6.994], [6.392, 0.273, 11.054], [6.176, 1.605, 11.947], [3.574, 0.929, 6.201], [9.287, 2.164, 8.793], [4.982, 2.87, 10.099], [3.861, 0.274, 7.677], [3.74, 9.654, 12.579], [2.281, 0.068, 5.689], [0.47, 9.088, 9.29], [1.97, 9.647, 15.201], [8.619, 6.49, 13.491], [3.767, 1.945, 12.494], [0.902, 6.842, 9.696], [9.197, 1.112, 10.049], [7.09, 4.398, 14.795], [2.954, 0.537, 12.78], [7.872, 6.982, 7.74], [10.147, 10.115, 5.639], [5.003, 0.852, 5.403], [8.326, 7.527, 12.274], [10.017, 7.76, 9.442], [0.218, 3.897, 7.659], [4.994, 2.709, 11.751], [1.674, 0.77, 11.786], [9.927, 5.966, 6.223], [1.153, 6.205, 8.222], [6.593, 9.477, 11.992], [7.592, 0.254, 5.413], [9.079, 1.16, 14.794], [3.555, 4.084, 8.167], [7.733, 0.574, 10.214], [3.559, 6.471, 12.549], [5.088, 4.254, 12.314], [0.942, 2.139, 11.309], [6.264, 4.364, 6.408], [4.775, 5.764, 11.66], [10.26, 10.404, 9.885], [1.04, 5.849, 10.902], [4.898, 4.13, 9.08], [9.775, 1.885, 11.401], [6.743, 2.852, 5.958], [3.355, 4.049, 6.541], [1.11, 3.315, 12.376], [0.94, 9.397, 7.791], [4.732, 4.597, 5.853], [8.635, 9.6, 5.94], [7.375, 8.305, 9.861], [4.578, 9.581, 20.782], [3.024, 9.645, 16.57], [5.751, 4.279, 15.662], [6.06, 4.153, 18.471], [10.272, 4.597, 16.538], [7.347, 0.834, 22.541], [2.049, 9.579, 20.575], [0.807, 2.581, 22.164], [7.347, 7.837, 22.553], [3.306, 6.031, 16.85], [7.347, 4.33, 22.547], [4.904, 4.335, 22.59], [4.604, 0.727, 17.104], [4.904, 7.829, 22.592], [4.582, 2.583, 20.776], [8.001, 7.868, 18.995], [8.566, 0.833, 18.932], [8.643, 9.517, 16.983], [3.266, 4.396, 18.934], [5.544, 9.316, 17.508], [6.052, 2.582, 22.17], [9.826, 9.58, 20.784], [4.528, 4.46, 17.243], [5.803, 6.464, 17.417], [7.342, 2.605, 18.546], [4.905, 0.834, 22.592], [7.298, 6.09, 20.592], [6.051, 9.581, 22.173], [0.86, 4.441, 18.348], [3.243, 7.883, 18.801], [9.72, 0.847, 16.799], [0.802, 6.082, 22.166], [1.855, 2.581, 18.348], [1.899, 9.582, 18.508], [7.964, 1.992, 16.771], [3.464, 7.831, 21.061], [6.046, 6.082, 22.173], [8.554, 4.255, 18.948], [0.326, 2.571, 16.84], [8.711, 7.833, 21.075], [3.511, 2.598, 17.043], [7.297, 9.583, 20.588], [7.406, 5.952, 18.485], [4.581, 6.083, 20.773], [10.159, 4.335, 22.594], [0.645, 4.288, 14.798], [2.1, 7.835, 22.539], [8.848, 6.213, 17.154], [9.827, 6.085, 20.78], [1.891, 6.213, 18.346], [7.284, 9.711, 18.476], [3.232, 0.752, 18.882], [3.467, 4.333, 21.058], [0.74, 0.701, 18.326], [5.978, 1.08, 18.488], [2.054, 2.584, 20.575], [7.2, 5.795, 13.976], [2.1, 4.328, 22.532], [4.474, 7.764, 16.732], [3.469, 0.832, 21.058], [8.715, 4.334, 21.073], [10.16, 0.833, 22.593], [9.83, 2.585, 20.78], [0.806, 9.579, 22.165], [0.625, 8.038, 18.352], [8.717, 0.833, 21.07], [2.1, 0.829, 22.529], [8.553, 4.236, 15.532], [9.867, 7.829, 16.537], [2.051, 6.088, 20.58], [10.158, 7.83, 22.597], [7.302, 2.587, 20.586], [7.244, 2.988, 13.949], [9.552, 5.286, 12.944], [3.692, 8.099, 13.44], [2.123, 8.299, 14.329], [5.769, 0.996, 15.568], [9.65, 3.085, 13.676], [1.305, 5.441, 12.952], [2.359, 0.481, 14.343], [4.727, 7.918, 14.839], [7.34, 1.619, 15.116]]}, "structure_after_r2SCAN": {"cell_angstrom": [10.5, 10.5, 28.0], "elements": "O O O O Si O O Si Si Si O O Si O O O O Si Si O O O O O Si Si O Si O O O O O Si Si Si O Si Si Si Si O O O O O O Si O O O O O O O O O O Si Si Si O O Si O O Si O O O Si O O O O O Hf O O Hf O O O O Hf O O O O O O O Hf O Hf O Hf O O Hf O O Hf Hf Hf Hf O Hf Hf O O Hf O O Hf O O O O O O Hf Hf O Hf O O O O O Hf Hf Hf O O Hf O Hf O O Hf O O O O O Al O O Dy Dy O O Al", "tags": "1011010000011000100100010110010101111111100011011001010111101110100100012111122221221221111122111222111211122112121221212111211212122222122112221111111111", "positions_angstrom": [[1.794, 8.299, 9.936], [8.428, 9.501, 7.55], [1.294, 2.488, 9.692], [9.581, 7.39, 14.528], [6.46, 1.243, 6.073], [6.038, 6.889, 11.645], [7.334, 5.438, 5.79], [0.918, 10.482, 6.587], [5.293, 10.36, 8.318], [8.407, 6.592, 6.248], [3.147, 2.494, 6.156], [1.005, 6.421, 16.402], [7.159, 8.027, 11.4], [2.041, 4.934, 6.126], [6.105, 4.55, 8.04], [6.341, 0.931, 7.666], [5.286, 10.491, 9.932], [0.314, 2.493, 8.4], [7.405, 8.448, 8.245], [0.735, 9.746, 15.878], [0.814, 1.424, 7.31], [8.409, 8.034, 5.418], [5.873, 8.886, 7.856], [4.624, 5.41, 10.078], [0.693, 5.272, 6.994], [6.427, 0.252, 11.06], [6.208, 1.584, 11.953], [3.574, 0.929, 6.201], [9.287, 2.164, 8.793], [5.032, 2.866, 10.078], [3.861, 0.274, 7.677], [3.844, 9.698, 12.458], [2.281, 0.068, 5.689], [0.497, 9.093, 9.296], [2.147, 9.68, 15.071], [8.813, 6.525, 13.383], [3.812, 1.998, 12.434], [0.948, 6.857, 9.686], [9.237, 1.117, 10.059], [7.298, 4.404, 14.653], [3.045, 0.57, 12.672], [7.872, 6.982, 7.74], [10.147, 10.115, 5.639], [5.003, 0.852, 5.403], [8.472, 7.556, 12.18], [10.052, 7.763, 9.47], [0.218, 3.897, 7.659], [5.071, 2.721, 11.72], [1.756, 0.766, 11.692], [9.927, 5.966, 6.223], [1.153, 6.205, 8.222], [6.653, 9.46, 12.005], [7.592, 0.254, 5.413], [9.294, 1.171, 14.635], [3.555, 4.084, 8.167], [7.781, 0.578, 10.254], [3.677, 6.494, 12.493], [5.203, 4.261, 12.289], [1.036, 2.144, 11.246], [6.264, 4.364, 6.408], [4.887, 5.764, 11.632], [10.299, 10.412, 9.896], [1.136, 5.851, 10.869], [4.898, 4.13, 9.08], [9.867, 1.911, 11.384], [6.743, 2.852, 5.958], [3.355, 4.049, 6.541], [1.263, 3.328, 12.291], [0.94, 9.397, 7.791], [4.732, 4.597, 5.853], [8.635, 9.6, 5.94], [7.416, 8.345, 9.85], [4.804, 9.64, 20.573], [3.229, 9.696, 16.395], [5.94, 4.25, 15.48], [6.271, 4.208, 18.271], [10.452, 4.653, 16.423], [7.573, 0.894, 22.333], [2.275, 9.638, 20.367], [1.033, 2.64, 21.955], [7.572, 7.896, 22.344], [3.507, 6.082, 16.647], [7.572, 4.389, 22.339], [5.129, 4.394, 22.381], [4.814, 0.782, 16.897], [5.129, 7.888, 22.384], [4.808, 2.642, 20.568], [8.199, 7.926, 18.79], [8.781, 0.895, 18.729], [8.823, 9.566, 16.794], [3.5, 4.451, 18.739], [5.743, 9.37, 17.328], [6.278, 2.641, 21.962], [10.051, 9.64, 20.576], [4.731, 4.516, 17.046], [6.003, 6.493, 17.206], [7.547, 2.667, 18.335], [5.13, 0.893, 22.384], [7.524, 6.149, 20.384], [6.276, 9.64, 21.965], [1.097, 4.497, 18.188], [3.471, 7.939, 18.598], [9.907, 0.893, 16.641], [1.027, 6.141, 21.958], [2.07, 2.625, 18.152], [2.106, 9.642, 18.313], [8.124, 1.983, 16.574], [3.689, 7.89, 20.852], [6.272, 6.141, 21.965], [8.78, 4.308, 18.722], [0.496, 2.621, 16.712], [8.936, 7.892, 20.866], [3.713, 2.646, 16.843], [7.522, 9.642, 20.38], [7.601, 6.005, 18.284], [4.806, 6.143, 20.565], [10.385, 4.394, 22.386], [0.841, 4.316, 14.71], [2.326, 7.894, 22.331], [9.044, 6.278, 16.978], [10.052, 6.144, 20.572], [2.109, 6.275, 18.155], [7.478, 9.772, 18.275], [3.45, 0.802, 18.685], [3.692, 4.392, 20.85], [0.955, 0.754, 18.163], [6.178, 1.152, 18.278], [2.279, 2.643, 20.367], [7.406, 5.834, 13.899], [2.326, 4.388, 22.324], [4.68, 7.811, 16.559], [3.694, 0.891, 20.85], [8.94, 4.393, 20.864], [10.386, 0.892, 22.384], [10.055, 2.644, 20.572], [1.031, 9.638, 21.957], [0.843, 8.084, 18.209], [8.943, 0.892, 20.862], [2.326, 0.889, 22.321], [8.728, 4.243, 15.444], [10.065, 7.887, 16.389], [2.276, 6.147, 20.371], [10.383, 7.889, 22.388], [7.528, 2.646, 20.378], [7.49, 3.021, 13.776], [9.739, 5.312, 12.864], [3.844, 8.14, 13.31], [2.291, 8.33, 14.218], [5.968, 1.005, 15.35], [9.846, 3.121, 13.572], [1.496, 5.452, 12.89], [2.47, 0.532, 14.232], [4.92, 7.989, 14.673], [7.546, 1.614, 14.91]]}, "notes_on_the_results": {"known_limit": "Where our DFT code holds a lanthanide's 4f shell in the core, it uses pslibrary's PAW files with an added f projector. That projector was set by agreement with VASP, so a repeat in VASP isn't wholly independent. "}, "run_times": ["melt and quench of 2 cells with the learned potential PET-MAD, 64 runs (154 atoms): 1,965 to 4,939 s each on 4 vCPUs (AMD EPYC, Intel Xeon).", "r²SCAN relaxation in our DFT code, 126 runs (154 atoms): 100 to 594 s each on 16 vCPUs (AMD EPYC, Intel Xeon).", "HSE06 single point in our DFT code, 4 runs (154 atoms): 413 to 609 s each on 16 vCPUs (AMD EPYC)."]}